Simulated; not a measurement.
{"formula": "K2Ca(CO3)2", "space_group": "R-3m", "property": "large polarons", "method": {"name": "r²SCAN, by Fröhlich's model and Feynman's solution of it, from the band masses, the Born charges and the vibrations at Γ", "program": "dft", "known_error": "In our tests on six simple semiconductors and halides, the electrons' coupling lay within 20% of the value that follows from measurements in five (listed by Devreese, arXiv:cond-mat/0004497) and was half of it in CuCl (whose measured phonon we took from memory), and holes, edges of d or f bands and compounds of Pb, Bi or Po weren't tested."}, "notes": ["Masses are in electron masses, at the polar phonons' energy from each band edge, and α is the Fröhlich coupling. The model leaves out short-range forces, which can trap a carrier whatever its α.", "The remaining notes are on the crystal's structure and ground state.", "The gap in r²SCAN is typically 20 to 30% too narrow, by our tests."], "caution": "Some of these results are doubtful; see the notes after them.", "values": {"electron_frohlich_coupling": 4.06, "electron_polaron_binding_meV": 215, "electron_polaron_mass_m_e": 2.1, "hole_frohlich_coupling": 7.57, "hole_polaron_binding_meV": null, "hole_polaron_mass_m_e": null, "mean_longitudinal_polar_phonon_meV": 51}, "structure": {"cell": {"a": 5.381, "c": 17.994}, "sites": [["K", "6c", 0, 0, 0.2088], ["Ca", "3a", 0, 0, 0], ["C", "6c", 0, 0, 0.4125], ["O", "18h", 0.1382, 0.8618, 0.5871]], "relaxed_in": "r²SCAN", "starting_structure": "a measured one from the Crystallography Open Database"}, "ground_state": {"method": "r²SCAN", "program": "dft", "energy_above_hull_meV_per_atom": 0, "magnetic_order": "none"}, "notes_on_the_results": {"notes": ["ε∞ is 2.47 and ε₀ is 6.53, and 1/ε∞ − 1/ε₀, as a mean over directions, is 0.253. The longitudinal polar modes that screen most lie between 21 and 191 meV. One mean stands for them only roughly.", "Electrons, at Γ: the conductivity mass is 0.81, and α uses ⟨√m⟩² = 0.83. Summed over the polar modes, α is 4.06, and with a mean phonon of 50 meV the length √(ħ/2mω) is 9.6 Å. The polaron is bound by 215 meV, and its mass is 2.1.", "Holes, at Γ: the conductivity mass is 2.4, and α uses ⟨√m⟩² = 2.7. Summed over the polar modes, α is 7.57, and with a mean phonon of 48 meV the length √(ħ/2mω) is 5.4 Å. The polaron is bound by 435 meV, and its mass is 110. With the band's anisotropy, the coupling is taken to add to the polaron's mass as α = 8.51 would in a round band. By direction and band, the masses run from about 1.7 to 9.6 or more, so one mass stands for them only roughly. The polaron's binding and mass count as no value, since so strongly coupled a carrier may well trap itself and hop, which a large polaron's model doesn't describe."]}, "run_times": {"this_property": ["r²SCAN DFPT Γ-point phonons, permittivity and Born charges with their ground state (11 atoms, 108 k-points, further k-points of its own for the field's response): 17 s on 16 vCPUs (AMD EPYC).", "r²SCAN single point with band energies, 2 runs (11 atoms, 108 k-points): 4 s (bands at 6 k-points) and 11 s (bands at 56 k-points) on 4 vCPUs (AMD EPYC).", "Together these used 5.5 vCPU-minutes."]}}